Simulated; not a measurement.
{"formula": "Cs5PdAs2", "space_group": "P6_3/mmc", "property": "electric field gradients and quadrupole couplings", "method": {"name": "r²SCAN+rVV10", "program": "dft", "known_error": "In our tests on 74 crystals, none a known magnet or with a U, 83 quadrupole couplings lay typically 10% from the measured ones, but small ones can be far off, and in four salts with nearly degenerate d orbitals Fe's Mössbauer splittings were mostly 1.6 to 3 times too large."}, "notes": ["The gradients are for atoms at rest. Vzz is the tensor's principal value of largest size. A coupling is the size of eQVzz/h, for the isotope's tabulated quadrupole moment Q (Stone, IAEA, INDC(NDS)-0833, 2021). A site's number counts its element's sites in the structure's order.", "The gradients are those of the magnetic state, whose order, uneven filling of the orbitals or slight distortion can give a site a gradient or an asymmetry that the structure's symmetry forbids. Where it makes a site's atoms differ, the largest is given. An NQR line leaves out the hyperfine field of that order, which would split it.", "The remaining notes are on the crystal's structure and ground state.", "r²SCAN+rVV10 can give a metal moments that are too large, or that the real one lacks, and can choose the wrong order."], "caution": "The crystal's structure or ground state is in some doubt; see the notes after the results.", "structure": {"cell": {"a": 6.121, "c": 20.097}, "sites": [["Cs", "2c", "1/3", "2/3", 0.25], ["Cs", "4e", 0, 0, 0.1536], ["Cs", "4f", "1/3", "2/3", 0.0507], ["Pd", "2d", "1/3", "2/3", 0.75], ["As", "4f", "1/3", "2/3", 0.6286]], "relaxed_in": "r²SCAN+rVV10", "starting_structure": "a calculated one, made by putting other elements into a structure from the Materials Project or the Crystallography Open Database and relaxing it with the learned potential PET-OMat"}, "values": {"sites": {"Cs1": {"Vzz_1e21_V_per_m2": 8.52, "asymmetry": 0.0, "isotope": "133Cs", "quadrupole_coupling_size_MHz": 0.706, "highest_NQR_line_MHz": 0.151}, "Cs2": {"Vzz_1e21_V_per_m2": 13.6, "asymmetry": 0.0, "isotope": "133Cs", "quadrupole_coupling_size_MHz": 1.13, "highest_NQR_line_MHz": 0.241}, "Cs3": {"Vzz_1e21_V_per_m2": -2.97, "asymmetry": 0.0, "isotope": "133Cs", "quadrupole_coupling_size_MHz": 0.246, "highest_NQR_line_MHz": 0.053}, "Pd": {"Vzz_1e21_V_per_m2": null}, "As": {"Vzz_1e21_V_per_m2": -5.91, "asymmetry": 0.0, "Vzz_axis": "along c (towards a neighbouring Pd)", "isotope": "75As", "quadrupole_coupling_size_MHz": 44.5, "highest_NQR_line_MHz": 22.2}}}, "ground_state": {"method": "r²SCAN+rVV10", "program": "dft", "energy_above_hull_meV_per_atom": 0, "magnetic_order": "ferromagnetic", "kind_of_order_is_decided_in_this_method": false}, "notes_on_the_results": {"notes": ["In 10²¹ V/m², Vzz comes out as −14.9 (asymmetry 0.00) at Pd. That isn't given as a value, since it's what is left of large parts that cancel, on which our codes have disagreed.", "By Löwdin's projections, As's p orbital along the axis of Vzz holds 1.33 electrons, and the two across it 1.26 each on average. These counts move charge from anions to cations, so they compare only between sites with like neighbours, and to about 0.03 electron. In our tests an imbalance of under 0.2 electron followed the gradient poorly.", "At Cs1, Cs2 and Cs3, a coarser mesh of k-points may change the gradient by up to a quarter, or by 0.04 × 10²¹ V/m² where it is small.", "The remaining notes are on the crystal's structure and ground state.", "The magnetic order is undecided, since the lowest states are too close to rank with confidence."]}, "run_times": {"this_property": ["r²SCAN+rVV10 single point with electric field gradients, 2 runs (16 atoms, spin-polarised): 75 s (192 k-points) and 2.6 min (484 k-points) on 16 vCPUs (Intel Xeon).", "r²SCAN+rVV10 single point (16 atoms, 256 k-points, spin-polarised): 2.0 min on 16 vCPUs (Intel Xeon).", "Together these used 94 vCPU-minutes."]}}